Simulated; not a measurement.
{"formula": "Ba3BiSb", "space_group": "P2_1/c", "property": "spin–orbit splittings at the band edges", "method": {"name": "r²SCAN with spin–orbit coupling", "program": "dft", "known_error": "In our tests on 11 semiconductors with no atom heavier than tellurium, r²SCAN's split-off energies were typically 5% under the measured ones (in Carrier and Wei, arXiv:cond-mat/0403409), while its gaps are usually too narrow, and its spin splittings have had only one test against measurement (Sakano et al., arXiv:1205.3005)."}, "notes": ["The bands, and so the gap, were made self-consistent with spin–orbit coupling, with no atom moved.", "The crystal has an inversion, which with time reversal keeps every level twofold, so no band's spins are split.", "Coordinates of k are in the reciprocal axes of the conventional cell.", "The remaining notes are on the crystal's structure and ground state.", "Without spin–orbit coupling, a narrow gap in r²SCAN+rVV10 of a compound of Sb, Te, Hg or Tl can be too wide as well as too narrow.", "With spin–orbit coupling a gap in r²SCAN+rVV10 is usually too narrow, so it needn't be nearer the real one than the gap without."], "structure": {"cell": {"a": 10.126, "b": 9.435, "c": 9.603, "beta": 100.3}, "sites": [["Ba", "4e", 0.0599, 0.011, 0.2216], ["Ba", "4e", 0.2756, 0.111, 0.5883], ["Ba", "4e", 0.3785, 0.7049, 0.4787], ["Bi", "4e", 0.4115, 0.0659, 0.2639], ["Sb", "4e", 0.065, 0.7135, 0.0196]], "relaxed_in": "r²SCAN+rVV10", "starting_structure": "a calculated one from the Alexandria database"}, "values": {"r²SCAN_gap_without_the_coupling_eV": 0.7, "r²SCAN_gap_with_the_coupling_eV": 0.59, "valence_top_at": "zone-boundary point k = (0.5, 0, 0)", "conduction_bottom_at": "Γ", "valence_spin_splitting_meV": 0, "valence_spin_splitting_coefficient_α_eV_Å": 0, "conduction_spin_splitting_meV": 0, "conduction_spin_splitting_coefficient_α_eV_Å": 0}, "ground_state": {"method": "r²SCAN+rVV10", "program": "dft", "energy_above_hull_meV_per_atom": 36, "magnetic_order": "none"}, "notes_on_the_results": {"notes": ["Without the coupling, neither edge is a threefold level that lies clear of the other bands, so no split-off energy is given."]}, "run_times": {"this_property": ["r²SCAN single point (20 atoms, 12 k-points): 20 s on 4 vCPUs (AMD EPYC).", "r²SCAN single point (20 atoms, 54 k-points): 16 s on 16 vCPUs (AMD EPYC).", "r²SCAN single point with band energies, 2 runs (20 atoms, 30 k-points): 20 s (bands at 25 k-points) and 56 s (bands at 81 k-points) on 16 vCPUs (AMD EPYC).", "r²SCAN+SOC single point with band energies (20 atoms, 3×3×3 k-mesh, with a search for the band edges over many further k-points): 55 s on 16 vCPUs (AMD EPYC).", "Together these used 41 vCPU-minutes."]}}